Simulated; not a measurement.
{"formula": "Ca3MgSi2O8", "space_group": "P2_1/c", "property": "relaxed structure and formation energy", "method": {"name": "r²SCAN", "program": "dft", "known_error": "On oxides and halides in our tests, it missed measured formation enthalpies by 0.07 eV per atom and volumes by 1% on average. Its competing phases and elements may have used any of our builds. Put on one zero, their energies agreed within 0.13 meV per atom in nine of ten, but about one magnetic run in fifty ended in another state."}, "notes": ["The hull is built from a list of measured and predicted phases of these elements, in the same method. Most of those were relaxed by a learned potential and then loosely by DFT, which in a few left the potential's cell as it was.", "A label such as Ca1 counts that element's sites, in the structure's order.", "The formation energy is relative to fcc Ca, hcp Mg, diamond Si and O₂ molecules.", "The gap in r²SCAN is typically 20 to 30% too narrow, by our tests."], "values": {"formation_energy_eV_per_atom": -3.255, "energy_above_hull_meV_per_atom": 17, "cohesive_energy_eV_per_atom": 6.11, "band_gap_eV": 5.83, "gap_is_direct": false, "least_direct_gap_eV": 5.86, "density_g_per_cm3": 3.33, "volume_Å3_per_atom": 11.7, "magnetic_order": "none", "dimensions_of_bonding": 3, "is_polar": false, "nearest_neighbours_Å": {"Si–O": 1.61, "Mg–O": 2.0, "Ca–O": 2.22}, "neighbours": {"Ca1": "9 O at 2.22 to 2.85 Å [1 more O at 3.31 Å]", "Ca2": "8 O at 2.30 to 2.85 Å [1 more O at 3.32 Å]", "Ca3": "10 O at 2.25 to 3.15 Å and 4 Si at 3.06 to 3.20 Å [1 more O at 3.49 Å]", "Mg": "6 O at 2.00 to 2.16 Å [MgO₆ octahedron, angles 84 to 98°]", "Si1 and Si2": "4 O at 1.61 to 1.65 Å [SiO₄ tetrahedron, angles 103 to 118°]", "O1 and O3": "1 Si at 1.64 to 1.65 Å, 1 Mg at 2.06 to 2.09 Å and 4 Ca at 2.48 to 2.79 Å", "O2": "1 Si at 1.61 Å and 3 Ca (1 at 2.22, 1 at 2.41 and 1 at 2.77 Å)", "O4 and O6": "1 Si at 1.62 to 1.64 Å, 1 Mg at 2.10 to 2.16 Å and 3 Ca (1 at 2.30 to 2.34 and 2 at 2.62 to 2.85 Å)", "O5": "1 Si at 1.64 Å, 1 Mg at 2.01 Å and 3 Ca (1 at 2.35, 1 at 2.50 and 1 at 2.85 Å)", "O7": "1 Si at 1.61 Å and 3 Ca (1 at 2.25, 1 at 2.38 and 1 at 3.15 Å)", "O8": "1 Si at 1.63 Å, 1 Mg at 2.00 Å and 3 Ca (1 at 2.54, 1 at 2.62 and 1 at 2.82 Å)"}, "shortest_distances_of_other_pairs_Å": {"Ca–Si": 2.94, "Ca–Mg": 3.22, "Mg–Si": 3.45, "Ca–Ca": 3.52}, "lowest_mixture_of_other_formulas": [{"formula": "Ca2SiO4", "space_group": "Pnma", "share_of_atoms": 0.5, "formation_energy_eV_per_atom": -3.327, "structure_is_from": "the Materials Project"}, {"formula": "CaMgSiO4", "space_group": "Pnma", "share_of_atoms": 0.5, "formation_energy_eV_per_atom": -3.217, "structure_is_from": "the Materials Project"}], "energy_above_that_mixture_meV_per_atom": 17}, "measured": ["Measured at an unlisted temperature: a = 9.328 Å, b = 5.293 Å, c = 13.254 Å and β = 91.90° (Moore and Araki, American Mineralogist 57, 1355, 1972; COD 9000285). The relaxed volume is 0.2% larger. In the measured cell, the relaxed fractional coordinates put every atom within 0.05 Å of its measured place.", "The measured refractive index is 1.723, for visible light polarised along b (quoted by Fleischer et al., U.S. Geological Survey Bulletin 1627, 1984). In this crystal's measurements, a, b and c should be those of about 9.33, 5.29 and 13.25 Å. They haven't been renamed to suit the calculated cell, which may name its axes otherwise, as may the papers.", "Measured: density 3.33 g/cm³ (merwinite).", "Measured: formation enthalpy -4567.7 kJ/mol (merwinite, 298 K).", "Measured: formation enthalpy -4536.2 kJ/mol (merwinite, 298.15 K).", "Measured: volume 11.68 Å³/atom (diffraction)."], "structure": {"cell": {"a": 9.345, "b": 5.294, "c": 13.258, "beta": 92.33}, "sites": [["Ca", "4e", 0.0738, 0.2286, 0.4204], ["Ca", "4e", 0.2195, 0.6766, 0.2577], ["Ca", "4e", 0.424, 0.2391, 0.0979], ["Mg", "4e", 0.2539, 0.7416, 0.5048], ["Si", "4e", 0.0938, 0.2263, 0.1418], ["Si", "4e", 0.3973, 0.2281, 0.3679], ["O", "4e", 0.0588, 0.7025, 0.4235], ["O", "4e", 0.067, 0.1902, 0.7559], ["O", "4e", 0.1747, 0.0415, 0.5842], ["O", "4e", 0.1866, 0.5286, 0.6278], ["O", "4e", 0.3022, 0.086, 0.938], ["O", "4e", 0.3232, 0.5519, 0.8747], ["O", "4e", 0.402, 0.1373, 0.7592], ["O", "4e", 0.447, 0.7121, 0.0725]], "relaxed_in": "r²SCAN", "before_relaxation": {"source": "a measured one from the Crystallography Open Database", "space_group": "P2_1/c", "cell": {"a": 9.328, "b": 5.293, "c": 13.254, "beta": 91.9}, "sites": [["Ca", "4e", 0.0753, 0.2271, 0.4189], ["Ca", "4e", 0.2234, 0.6789, 0.2563], ["Ca", "4e", 0.4254, 0.2333, 0.0978], ["Mg", "4e", 0.2535, 0.7434, 0.5043], ["Si", "4e", 0.0931, 0.228, 0.1412], ["Si", "4e", 0.3992, 0.2293, 0.3674], ["O", "4e", 0.0591, 0.7064, 0.4232], ["O", "4e", 0.0683, 0.187, 0.7548], ["O", "4e", 0.1751, 0.0424, 0.5832], ["O", "4e", 0.1853, 0.5274, 0.6266], ["O", "4e", 0.3063, 0.0807, 0.9368], ["O", "4e", 0.3227, 0.5475, 0.8747], ["O", "4e", 0.406, 0.1382, 0.7586], ["O", "4e", 0.445, 0.7123, 0.074]]}}, "notes_on_the_results": {"notes": ["DFT reaches this structure both by itself and after a learned potential has taken the relaxation's first steps. No distortion of lower symmetry was looked for, except any that an order of spins or orbitals brings, so the crystal may be unstable against one.", "Through its 9 O, Ca1 shares faces with 3 Ca and 2 Mg, edges with 3 Ca, 1 Mg and 4 Si, and corners with 8 Ca and 1 Si. Through its 8 O, Ca2 shares faces with 3 Ca and 1 Mg, edges with 2 Ca, 1 Mg and 3 Si, and corners with 6 Ca and 2 Si. Through its 10 O, Ca3 shares faces with 2 Ca, 2 Mg and 1 Si, edges with 3 Ca, 1 Mg and 3 Si, and corners with 10 Ca and 1 Si. Through its 6 O, Mg shares faces with 5 Ca, edges with 3 Ca, and corners with 6 Si. Through its 4 O, Si1 shares edges with 6 Ca, and corners with 2 Ca and 3 Mg. Through its 4 O, Si2 shares a face with 1 Ca, edges with 4 Ca, and corners with 2 Ca and 3 Mg.", "Another structure of this formula, in space group C2/c, lies 1 meV per atom above the crystal, which counts as a tie, and has nearly the same volume.", "The relaxed crystal is itself among the listed phases, one from the Materials Project, and the Materials Project or the COD lists a sample in its space group.", "No moments survive from a start with parallel spins.", "The band gap is indirect, from the zone-boundary point k = (0.5, 0.5, −0.5) to Γ. The least direct gap lies at Γ. Here k is in the reciprocal axes of the conventional cell."]}, "run_times": {"relaxation_and_ground_state": ["The learned potential PET-MAD, first guess at the structure, which DFT may not use (56 atoms): 25 s on 4 vCPUs (AMD EPYC).", "r²SCAN single point, 3 runs (56 atoms): from 22 s (16 k-points, spin-polarised) to 25 s (60 k-points) on 16 vCPUs (AMD EPYC), summing to 71 s.", "r²SCAN relaxation, 2 runs (56 atoms): 18 s (12 k-points, 4 steps) and 44 s (16 k-points, 9 steps) on 16 vCPUs (AMD EPYC).", "r²SCAN single point with band energies, 2 runs (56 atoms, 16 k-points): 32 s (bands at 33 k-points) and 48 s (bands at 56 k-points) on 16 vCPUs (AMD EPYC).", "Together these used 58 vCPU-minutes."]}}